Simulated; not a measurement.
{"formula": "VMo5Cr4", "space_group": "P4/mmm", "property": "optical response and colour of a metal", "method": {"name": "r²SCAN", "program": "dft", "known_error": "In our tests on 21 metals, its reflectance near 633 nm missed the measured one by 4 percentage points in the median, but by 19 to 28 in copper, TiN and AuAl₂, and in an earlier test by 38 in VN."}, "notes": ["The spectrum is that of independent particles, without local fields or spin–orbit coupling. The free electrons' damping isn't calculated, but taken as 0.1 eV. The transitions between bands are smeared by 0.1 eV, and their lifetimes, which would smooth peaks and dips, are left out.", "A reflectance is a flat surface's at normal incidence, and the colour is that of its mirror reflection in daylight. They and ε are means over polarisations. The film is free-standing and has that mean ε, and the sunlight is AM1.5G. The sphere is far smaller than the wavelength, and a value for a range is a mean over photon energy. The dip is the lowest clear local minimum from 390 to 750 nm, and its place is only rough.", "These are the figures of the magnetic order that is given, and can change much with that order. The plasma energy and colour can be far off if the moments are false.", "The lowest plasmon is taken as the first energy at which ε₁ rises through zero with an ε₂ under 2, or under 5 if that zero is sharp. The strongest peak of energy loss can lie far higher. Over 8 eV ε₁ often grazes zero, so the plasmon can be many eV wide, and another zero could have counted. Its energy hasn't been tested against measurement.", "The remaining notes are on the crystal's structure and ground state.", "r²SCAN puts the magnetic metals Cr, Fe and Co too low in energy beside many of their compounds, so one that has been made can seem unstable, most of all where that element is among its competing phases."], "caution": "The crystal's structure or ground state is in some doubt; see the notes after the results.", "values": {"unscreened_plasma_energy_of_free_electrons_eV": 5.74, "least_unscreened_plasma_energy_over_polarisations_eV": 5.29, "polarisation_of_plasmon_and_onset": "across c", "lowest_plasmon_eV": 11.05, "interband_onset_eV": null, "reflectance_percent": {"450 nm": 59, "550 nm": 61, "633 nm": 61, "650 nm": 61}, "permittivity_at_633_nm": {"ε1": 3.3, "ε2": 34}, "dip_in_reflectance": {"wavelength_nm": 470, "reflectance_percent": 58}, "interband_ε2": {"0.5 eV": 39, "0.75 eV": 39, "1 eV": 59, "1.25 eV": 45, "1.5 eV": 38, "2 eV": 34, "3 eV": 29, "5 eV": 14}, "colour_CIELAB": {"L*": 82, "a*": 0, "b*": 1, "C*": 1}, "sunlight_absorbed_by_an_opaque_piece_percent": 35, "daylight_through_a_10_nm_film_percent": 12, "width_of_hyperbolic_range_eV": 0.0, "absorption_of_a_small_sphere_in_water_um2_per_um3": {"400 to 700 nm": 8.2, "700 to 1350 nm": 3.4}, "mean_interband_ε2_from_800_to_2500_nm": 45}, "structure": {"cell": {"a": 3.019, "c": 15.103}, "sites": [["V", "1a", 0, 0, 0], ["Mo", "1d", 0.5, 0.5, 0.5], ["Mo", "2h", 0.5, 0.5, 0.1022], ["Mo", "2h", 0.5, 0.5, 0.3011], ["Cr", "2g", 0, 0, 0.2017], ["Cr", "2g", 0, 0, 0.4005]], "relaxed_in": "r²SCAN", "starting_structure": "a calculated one from the Alexandria database"}, "ground_state": {"method": "r²SCAN", "program": "dft", "energy_above_hull_meV_per_atom": 161, "magnetic_order": "ferrimagnetic", "kind_of_order_is_decided_in_this_method": false}, "notes_on_the_results": {"notes": ["The free electrons' plasma energy is 5.74 eV (6.0 across c and 5.3 along c). The plasmon is given for light polarised across c, where the crystal conducts best. That polarisation's ε₁ first rises through zero at 0.88 eV, but with an ε₂ of 57 that is too damped to count as a plasmon. The lowest zero that is sharp, or has little loss, is the plasmon at 11.05 eV.", "Up to 8 eV, the mean ε₂ of the transitions between bands has a local peak of 59 at 1.0 eV. For light polarised across c, the ε₂ of the transitions between bands is already over 1 at 0.3 eV, the lowest energy that is looked at, so no onset is given. A clear window, in which it stays under 1 just above the plasmon, is looked for only where the plasmon lies under 5 eV.", "The absorption of a small sphere of it in water has no strong, clear peak between 0.5 and 5 eV, but rises to 24 μm² per μm³ by 5 eV. The sphere's plasmon needs ε₁ near −3.5 and a small ε₂.", "From 1.49 eV to 1.68 eV, ε₁ is negative for one polarisation and positive for another, and that is the widest of several such stretches. But to count as hyperbolic it has to be larger in size than ε₂ in both, and no such range is 0.05 eV wide. Within that stretch it comes nearest at 1.66 eV, where ε is 0.57 + 36i across c and −0.49 + 35i along c.", "The remaining notes are on the crystal's structure and ground state.", "The magnetic order is undecided, since the lowest states are too close to rank with confidence. DFT often gives a metal weak moments that the real one lacks, so this one's may not be real."]}, "run_times": {"this_property": ["r²SCAN single point with independent-particle optics (10 atoms, 676 k-points, 338-point k-mesh for the optics, 167 bands, k·p interpolation between the k-points, spin-polarised): 92 s on 16 vCPUs (AMD EPYC)."]}}